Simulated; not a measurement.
{"formula": "Ca3P4O13", "space_group": "C2/c", "property": "orbital make-up of the electronic states", "method": {"name": "r²SCAN, with Löwdin's projections of the states", "program": "our DFT code", "known_error": "In our tests on 61 crystals, our DFT code and VASP agreed within 0.05 eV on a centre and 1 point on a share nine times in ten, but another choice of orbitals often changes a share by 10 to 60% of itself, and typically moves a centre by 0.1 eV, or by 0.3 for an early metal's d and 0.7 for a metal's p."}, "notes": ["Our DFT code projects the states on free atoms' orbitals, made orthogonal by Löwdin's method, and our own script averages over energy, so counts and shares are approximate.", "A shell's centre is the mean energy of the middle 80% of its filled states, over all its element's atoms, and its marks are the means around their 10% and 90% points. Its count includes its share of the bonds, so a formally empty shell has one too.", "Energies are from the valence-band top, and states are counted down to −12 eV. A shell may have gaps between its marks, so its centre is a mean and needn't be a level. Weight in a distant band can pull a mark far out, and the centre too.", "The shares of the highest filled and the lowest empty state are means over any states that are degenerate with them. Those within 0.3 eV can differ, since a flatter band nearby can outweigh that state.", "The empty d shell of Ca is projected on for the shares, and not for the counts.", "The d shell of Ca is wide enough to take in part of the neighbours' states, so its weight in the filled states can be too high.", "The remaining notes are on the crystal's structure and ground state.", "The gap in r²SCAN is typically 20 to 30% too narrow, by our tests."], "caution": "Some of these results are doubtful; see the notes after them.", "structure": {"cell": {"a": 13.632, "b": 8.175, "c": 9.371, "beta": 108.43}, "sites": [["Ca", "4e", 0, 0.0724, 0.25], ["Ca", "8f", 0.2059, 0.2031, 0.6871], ["P", "8f", 0.0852, 0.196, 0.9802], ["P", "8f", 0.1099, 0.473, 0.3546], ["O", "4e", 0, 0.4066, 0.25], ["O", "8f", 0.0271, 0.1438, 0.5829], ["O", "8f", 0.0822, 0.3937, 0.9546], ["O", "8f", 0.1489, 0.1155, 0.8932], ["O", "8f", 0.1286, 0.178, 0.1495], ["O", "8f", 0.1585, 0.3266, 0.4448], ["O", "8f", 0.1703, 0.4604, 0.7597]], "relaxed_in": "r²SCAN", "starting_structure": "a calculated one from the Open Quantum Materials Database"}, "values": {"filled_shells": {"P 3p": {"electrons_per_atom": 1.1, "centre_eV": -5.57, "lower_mark_eV": -10.1, "upper_mark_eV": -2.4}, "O 2p": {"electrons_per_atom": 5.1, "centre_eV": -2.86, "lower_mark_eV": -6.6, "upper_mark_eV": -0.7}}, "shares_within_0.3_eV_of_the_valence_band_top_percent": {"O 2p": 97, "Ca 3d": 1, "the rest": 1}, "shares_within_0.3_eV_of_the_conduction_band_bottom_percent": {"Ca 3d": 6, "O 2p": 4, "P 3p": 2, "the rest": 88}, "shares_of_the_highest_filled_state_percent": {"O 2p": 98, "Ca 3d": 1, "the rest": 1}, "shares_of_the_lowest_empty_state_percent": {"Ca 3d": 5, "O 2p": 3, "P 3p": 2, "the rest": 91}}, "ground_state": {"method": "r²SCAN", "program": "our DFT code", "energy_above_hull_meV_per_atom": 26, "magnetic_order": "none"}, "notes_on_the_results": {"notes": ["What a shell has below the lowest energy that is counted, as in the 2s bands of N, O and F, is left out, so its count can be short. That limit may run through a band here, so the marks and centres of P 3p may depend on it.", "The rest of the states lies in shells that aren't named, such as most elements' outer s, or in no orbital, as between the atoms. At the conduction-band bottom it is so large that the named shells are a poor description. Most metals' empty p shells aren't projected on, so their neighbours' counts and shares take in part of that weight."]}, "run_times": {"this_property": ["Our DFT code, r²SCAN single point with density of states, 2 runs (40 atoms, 48 k-points, 448-point k-mesh for the density of states): 90 s to 1.7 min each on 16 vCPUs (AMD EPYC).", "Of these, the runs added for the analysis of the shells (methods run: r²SCAN) used 27 vCPU-minutes.", "Of these, the runs added for the analysis of the band edges (methods run: r²SCAN) used 24 vCPU-minutes.", "A calculation may also rest on runs that weren't added for it."]}}